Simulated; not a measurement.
{"formula": "LiCuPtO4", "space_group": "Imma", "property": "band gap", "method": {"name": "HSE06, without phonons or spin–orbit coupling, but for the values that name the coupling", "program": "dft", "known_error": "In our tests on nine magnetic oxides of copper, HSE06's gap was always wider than the measured one, by 1.4 eV on average."}, "notes": ["Whether the gap is direct is judged in the zone of the magnetic cell, which is twice as large as the crystal's primitive cell and folds its bands.", "That is with the moments along c, and is only an estimate, since a magnet's band edges may be other states in the two methods.", "The remaining notes are on the crystal's structure and ground state.", "r²SCAN can choose the wrong magnetic order, or give one to a crystal that really has none."], "caution": "The crystal's structure or ground state is in some doubt; see the notes after the results.", "structure": {"cell": {"a": 5.828, "b": 6.092, "c": 8.415}, "sites": [["Li", "4e", 0, 0.25, 0.6339], ["Cu", "4c", 0.25, 0.25, 0.25], ["Pt", "4a", 0, 0, 0], ["O", "8h", 0, 0.0276, 0.2383], ["O", "8i", 0.2262, 0.25, 1.0128]], "relaxed_in": "r²SCAN", "starting_structure": "a calculated one from the Alexandria database"}, "values": {"band_gap_eV": 1.92, "gap_type": "indirect", "least_direct_gap_eV": 2.08, "band_gap_with_spin_orbit_eV": 1.91}, "ground_state": {"method": "r²SCAN", "program": "dft", "energy_above_hull_meV_per_atom": 0, "band_gap_eV": 0.56, "band_gap_with_spin_orbit_eV": 0.55, "magnetic_order": "antiferromagnetic"}, "notes_on_the_results": {"notes": ["The gap with spin–orbit coupling is HSE06's, less the 0.01 eV that the coupling takes from the gap in r²SCAN on this structure.", "The remaining notes are on the crystal's structure and ground state.", "Against the structure on which the magnetic orders were first compared, the lowest one's relaxation strains the crystal by up to 2.7% and shifts atoms by up to 0.16 Å."]}, "run_times": {"this_property": ["HSE06 single point with band energies (28 atoms, 24 k-points, bands at 5 k-points, spin-polarised): 1.9 min on 16 vCPUs (Intel Xeon)."]}}